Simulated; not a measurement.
{"formula": "C9H12BIO5", "space_group": "P-1", "property": "electric field gradients and quadrupole couplings", "method": {"name": "r²SCAN+rVV10", "program": "dft", "known_error": "In our tests on 74 crystals, 83 quadrupole couplings of various elements lay typically 10% from the measured ones, and within 25% four times in five, though small ones can be far off."}, "notes": ["The gradients are for atoms at rest. Vzz is the tensor's principal value of largest size. A coupling is the size of eQVzz/h, for the isotope's tabulated quadrupole moment Q (Stone, IAEA, INDC(NDS)-0833, 2021). A site's number counts its element's sites in the structure's order.", "Spin–orbit coupling is left out, which can move the gradients at and beside I. In our tests it moved some heavy elements' by next to nothing, and Bi's in Bi₂Se₃ by over half.", "Our tests had no ²H. Where water or a CH₃, NH₃ or NH₄ group turns, a measured coupling is an average, and can be far smaller.", "The remaining notes are on the crystal's structure and ground state.", "In a crystal of molecules, the gap in r²SCAN+rVV10 was typically 35 to 45% narrower than by G₀W₀ in our tests."], "caution": "Some of these results are doubtful; see the notes after them.", "values": {"sites": {"C1": {"Vzz_1e21_V_per_m2": -2.51, "asymmetry": 0.98}, "C2": {"Vzz_1e21_V_per_m2": -3.12, "asymmetry": 0.29}, "C3": {"Vzz_1e21_V_per_m2": 2.98, "asymmetry": 0.74}, "C4": {"Vzz_1e21_V_per_m2": -2.56, "asymmetry": 0.51}, "C5": {"Vzz_1e21_V_per_m2": 3.02, "asymmetry": 0.75}, "C6": {"Vzz_1e21_V_per_m2": 1.78, "asymmetry": 0.27}, "C7": {"Vzz_1e21_V_per_m2": 4.91, "asymmetry": 0.05}, "C8": {"Vzz_1e21_V_per_m2": 4.83, "asymmetry": 0.12}, "C9": {"Vzz_1e21_V_per_m2": 4.78, "asymmetry": 0.04}, "H1": {"Vzz_1e21_V_per_m2": 2.73, "asymmetry": 0.07, "isotope": "2H", "quadrupole_coupling_size_MHz": 0.189, "highest_NQR_line_MHz": 0.145}, "H2": {"Vzz_1e21_V_per_m2": 2.67, "asymmetry": 0.09, "isotope": "2H", "quadrupole_coupling_size_MHz": 0.185, "highest_NQR_line_MHz": 0.143}, "H3": {"Vzz_1e21_V_per_m2": 2.7, "asymmetry": 0.09, "isotope": "2H", "quadrupole_coupling_size_MHz": 0.186, "highest_NQR_line_MHz": 0.144}, "H4": {"Vzz_1e21_V_per_m2": 2.7, "asymmetry": 0.09, "isotope": "2H", "quadrupole_coupling_size_MHz": 0.186, "highest_NQR_line_MHz": 0.144}, "H5": {"Vzz_1e21_V_per_m2": 2.71, "asymmetry": 0.08, "isotope": "2H", "quadrupole_coupling_size_MHz": 0.187, "highest_NQR_line_MHz": 0.144}, "H6": {"Vzz_1e21_V_per_m2": 3.5, "asymmetry": 0.08, "isotope": "2H", "quadrupole_coupling_size_MHz": 0.242, "highest_NQR_line_MHz": 0.186}, "H7": {"Vzz_1e21_V_per_m2": 2.83, "asymmetry": 0.1, "isotope": "2H", "quadrupole_coupling_size_MHz": 0.195, "highest_NQR_line_MHz": 0.152}, "H8": {"Vzz_1e21_V_per_m2": 2.75, "asymmetry": 0.1, "isotope": "2H", "quadrupole_coupling_size_MHz": 0.19, "highest_NQR_line_MHz": 0.147}, "H9": {"Vzz_1e21_V_per_m2": 2.8, "asymmetry": 0.07, "isotope": "2H", "quadrupole_coupling_size_MHz": 0.194, "highest_NQR_line_MHz": 0.149}, "H10": {"Vzz_1e21_V_per_m2": 2.69, "asymmetry": 0.08, "isotope": "2H", "quadrupole_coupling_size_MHz": 0.186, "highest_NQR_line_MHz": 0.143}, "H11": {"Vzz_1e21_V_per_m2": 3.28, "asymmetry": 0.09, "isotope": "2H", "quadrupole_coupling_size_MHz": 0.227, "highest_NQR_line_MHz": 0.175}, "H12": {"Vzz_1e21_V_per_m2": 2.76, "asymmetry": 0.08, "isotope": "2H", "quadrupole_coupling_size_MHz": 0.191, "highest_NQR_line_MHz": 0.147}, "B": {"Vzz_1e21_V_per_m2": 3.06, "asymmetry": 0.35, "isotope": "11B", "quadrupole_coupling_size_MHz": 3.01, "highest_NQR_line_MHz": 1.53}, "O1": {"Vzz_1e21_V_per_m2": 17.4, "asymmetry": 0.68, "isotope": "17O", "quadrupole_coupling_size_MHz": 10.8, "highest_NQR_line_MHz": 3.0}, "O2": {"Vzz_1e21_V_per_m2": -18.8, "asymmetry": 0.93, "isotope": "17O", "quadrupole_coupling_size_MHz": 11.7, "highest_NQR_line_MHz": 3.12}, "O3": {"Vzz_1e21_V_per_m2": -20.0, "asymmetry": 0.84, "isotope": "17O", "quadrupole_coupling_size_MHz": 12.4, "highest_NQR_line_MHz": 3.36}, "O4": {"Vzz_1e21_V_per_m2": 10.3, "asymmetry": 0.37, "isotope": "17O", "quadrupole_coupling_size_MHz": 6.35, "highest_NQR_line_MHz": 1.86}, "O5": {"Vzz_1e21_V_per_m2": 10.0, "asymmetry": 0.12, "isotope": "17O", "quadrupole_coupling_size_MHz": 6.22, "highest_NQR_line_MHz": 1.86}, "I": {"Vzz_1e21_V_per_m2": 112, "asymmetry": 0.15, "Vzz_axis": "towards a neighbouring C", "isotope": "127I", "quadrupole_coupling_size_MHz": 1866, "highest_NQR_line_MHz": 557}}}, "structure": {"cell": {"a": 7.189, "b": 9.315, "c": 9.596, "alpha": 61.56, "beta": 78.19, "gamma": 88.72}, "sites": [["C", "2i", 0.0209, 0.2801, 0.3408], ["C", "2i", 0.0637, 0.7102, 0.9347], ["C", "2i", 0.1165, 0.2507, 0.1002], ["C", "2i", 0.1601, 0.2473, 0.2369], ["C", "2i", 0.1566, 0.6736, 0.6949], ["C", "2i", 0.1963, 0.6704, 0.8337], ["C", "2i", 0.2369, 0.0895, 0.9731], ["C", "2i", 0.2737, 0.6701, 0.1095], ["C", "2i", 0.3828, 0.0548, 0.3272], ["H", "2i", 0.1259, 0.1035, 0.9066], ["H", "2i", 0.2008, 0.9794, 0.0917], ["H", "2i", 0.2665, 0.6782, 0.2198], ["H", "2i", 0.2899, 0.9818, 0.4471], ["H", "2i", 0.3028, 0.546, 0.1326], ["H", "2i", 0.3285, 0.4014, 0.7996], ["H", "2i", 0.3343, 0.6357, 0.8619], ["H", "2i", 0.3739, 0.0825, 0.9036], ["H", "2i", 0.3627, 0.0048, 0.2488], ["H", "2i", 0.3863, 0.7572, 0.0108], ["H", "2i", 0.4676, 0.6391, 0.3953], ["H", "2i", 0.4689, 0.9479, 0.6628], ["B", "2i", 0.3126, 0.6122, 0.599], ["O", "2i", 0.0906, 0.7077, 0.0712], ["O", "2i", 0.2607, 0.2309, 0.9937], ["O", "2i", 0.3411, 0.2234, 0.2603], ["O", "2i", 0.3888, 0.4671, 0.6844], ["O", "2i", 0.3771, 0.6981, 0.4364], ["I", "2i", 0.1009, 0.2645, 0.5465]], "relaxed_in": "r²SCAN+rVV10", "starting_structure": "a measured one from the Crystallography Open Database"}, "ground_state": {"method": "r²SCAN+rVV10", "program": "dft", "energy_above_hull_meV_per_atom": 272, "magnetic_order": "none"}, "notes_on_the_results": {"notes": ["By Löwdin's projections, I's p orbital along the axis of Vzz holds 1.10 electrons, and the two across it 1.94 each on average. These counts move charge from anions to cations, so they compare only between sites with like neighbours, and to about 0.03 electron. In our tests such counts followed large changes of a gradient, but not always those of about 10%.", "Where the asymmetry is near 1, Vzz's sign and axis say little.", "The remaining notes are on the crystal's structure and ground state.", "Its volume ends 6% smaller than in the measured structure from which it began. The calculation leaves out thermal and zero-point expansion."]}, "run_times": {"this_property": ["r²SCAN+rVV10 single point with electric field gradients (56 atoms, 80 k-points): 26 s on 16 vCPUs (AMD EPYC).", "r²SCAN+rVV10 single point (56 atoms, 80 k-points): 42 s on 16 vCPUs (AMD EPYC).", "Together these used 18 vCPU-minutes."]}}